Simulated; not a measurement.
{"formula": "NbVPd4", "space_group": "C2/m", "property": "orbital make-up of the electronic states", "method": {"name": "r²SCAN, with Löwdin's projections of the states", "program": "our DFT code", "known_error": "In our tests on 61 crystals, our DFT code and VASP agreed within 0.05 eV on a centre and 1 point on a share nine times in ten, but another choice of orbitals often changes a share by 10 to 60% of itself, and typically moves a centre by 0.1 eV, or by 0.3 for an early metal's d and 0.7 for a metal's p."}, "notes": ["Our DFT code projects the states on free atoms' orbitals, made orthogonal by Löwdin's method, and our own script averages over energy, so counts and shares are approximate.", "A shell's centre is the mean energy of the middle 80% of its filled states, over all its element's atoms, and its marks are the means around their 10% and 90% points. Its count includes its share of the bonds, so a formally empty shell has one too.", "Energies are from the Fermi level, and states are counted down to −12 eV, or −17 for Nb 4d and V 3d. A shell may have gaps between its marks, so its centre is a mean and needn't be a level. Weight in a distant band can pull a mark far out, and the centre too.", "Densities of states are of both spins, and are converged to about 5%, except beside narrow peaks and in dips. Those at the Fermi level are averaged over about 0.1 eV, so beside a steep edge they take in its tail.", "The rest of the states lies in shells that aren't named, such as most elements' outer s, or in no orbital, as between the atoms. Most metals' empty p shells aren't projected on, so their neighbours' counts and shares take in part of that weight.", "The remaining notes are on the crystal's structure and ground state.", "r²SCAN can give a metal moments that are too large, or that the real one lacks, and can choose the wrong order."], "structure": {"cell": {"a": 4.731, "b": 8.39, "c": 4.724, "beta": 105.27}, "sites": [["Nb", "2a", 0, 0, 0], ["V", "2d", 0, 0.5, 0.5], ["Pd", "4g", 0, 0.3373, 0], ["Pd", "4h", 0, 0.1639, 0.5]], "relaxed_in": "r²SCAN", "starting_structure": "a calculated one from the Alexandria database"}, "values": {"filled_shells": {"Nb 4d": {"electrons_per_atom": 4.1, "centre_eV": -2.8, "lower_mark_eV": -5.3, "upper_mark_eV": -0.5}, "V 3d": {"electrons_per_atom": 3.7, "centre_eV": -1.73, "lower_mark_eV": -4.6, "upper_mark_eV": -0.3}, "Pd 4d": {"electrons_per_atom": 9.2, "centre_eV": -3.43, "lower_mark_eV": -5.2, "upper_mark_eV": -1.5}}, "states_at_the_fermi_level_per_eV_per_atom": 0.51, "mean_states_per_eV_per_atom_in_ranges_from_the_fermi_level": {"−1.5 to 0 eV": 0.87, "−0.3 to 0 eV": 0.6, "0 to 0.3 eV": 0.59, "0 to 1.5 eV": 0.75}, "shares_at_the_fermi_level_percent": {"V 3d": 32, "Pd 4d": 26, "Nb 4d": 25, "the rest": 16}, "states_at_the_fermi_level_per_eV_per_atom_of_its_element": {"Nb 4d": 0.77, "V 3d": 0.98, "Pd 4d": 0.2}}, "ground_state": {"method": "r²SCAN", "program": "our DFT code", "energy_above_hull_meV_per_atom": 14, "magnetic_order": "antiferromagnetic"}, "notes_on_the_results": {"notes": ["Within 1.5 eV of the Fermi level the density of states, per eV and atom and averaged over about 0.1 eV, is highest (1.49) at the lower end of that range. Within 1.5 eV of the Fermi level it is lowest (0.51) at the Fermi level."]}, "run_times": {"this_property": ["Our DFT code, r²SCAN single point with density of states (12 atoms, 320 k-points, 1,800-point k-mesh for the density of states, spin-polarised): 89 s on 16 vCPUs (AMD EPYC)."]}}